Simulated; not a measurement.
{"fragment": "CH3", "formula": "CH3", "covered_by": "F*, 12 in the cell, or 12.3 a nm²", "face": "CsCl-type RuSi(110)", "about": "Part of a network of reactions for the thermal atomic layer deposition of RuSi on itself. The slab was cut from the crystal at rev-vdW-DF2's lattice (a = 2.931 Å), and is 6.3 Å thick, with its lowest 50% of atoms held and Ru and Si outermost. In rev-vdW-DF2 it had the lowest surface energy of 8 endings of 5 low-index faces that aren't polar, each in its smallest cell, at chemical potentials midway between those of the film's equilibria with its two neighbouring solids. In rev-vdW-DF2's tests of this slab with Cl, CO and an adatom, a finer k-mesh than the energies' moved an energy of adsorption by up to 0.03 eV (1.5%), a wider cell (where the site was the same) by 0.02 eV (1.1%), and more held layers by 0.04 eV (2.2%), where the percentages are of those energies' mean size. The film is taken to be this form of the crystal, though it may grow in another, or be amorphous.", "method": "Plane-wave PAW DFT in our DFT code. rev-vdW-DF2 made the structures and vibrations, from starts that learned potentials proposed, and r²SCAN+rVV10, optB88-vdW and RPBE are single points on those structures. optB88-vdW is close kin to rev-vdW-DF2, so their agreement shows little. RPBE has no dispersion, so it binds large fragments too weakly, to the slab and to each other. A star marks what is adsorbed. Energies are electronic, with no zero-point energy unless they say so. PET-MAD ran with D3 dispersion. The slab is Ru32Si32, with its lowest 32 atoms held, in a cell of 0.97 nm² by 22.5 Å, with a dipole correction. Its k-mesh is 2×2 shifted for structures and 3×3 for energies, which are extrapolated from a Gaussian smearing of 0.2 eV. Each energy had a search for lower electronic states. rev-vdW-DF2's also tested for a magnet, and the other methods have spin only where it found one. In a bond or a structure the slab's atoms are marked (s) and the layer's (l), and z is from the slab's highest atom under the layer alone. Atoms count as bonded within 1.22 times the sum of their covalent radii plus 0.1 Å, and hollows of different stacking aren't told apart. Wavenumbers are with the slab held still, so by the reduced mass the stretch of a bond to one of its atoms is too low, by up to about half where that atom is much the lighter. The layer is held still too, so the stretch of a heavy atom's bond to one of its light atoms can be several times too low. The layer's copies are spectators, and whatever the equation names is added to them. Every structure has that same count, which stay whole on the slab but are arranged anew, and its energy is taken against the layer alone, as its own search arranged it, which needn't be the lowest way. What is added can squeeze the spectators into the rest of a small cell, which can cost more than on a wide face at this coverage. Only a metal atom that is added, bare or in a complex, may bond to spectators, and not if one of its ligands is their like. Any other bond to one counts as another species, and so as another step. Whether such a layer would form, or last at a process's temperature, isn't tested here.", "the_layer_alone_in_rev-vdW-DF2": {"copies_by_their_bonds": {"F to 1 Si": 10, "F to 1 Ru and 1 Si": 2}, "it_rebuilds_the_face": "It moves atoms of the slab by up to about 1.7 Å."}, "known_errors": ["Against 9 binding energies of H, O and small molecules on Ru, Rh and Ir, derived from measurements, the mean absolute error was 0.33 eV (29% of the mean size) in rev-vdW-DF2, 0.49 (43%) in r²SCAN+rVV10, 0.33 (29%) in optB88-vdW and 0.29 (25%) in RPBE. In rev-vdW-DF2, all of them were too strong. RPBE's error is mostly that of NH₃ and two alkanes, which it binds too weakly or not at all. In rev-vdW-DF2, 7 differences between them of over 0.2 eV (0.61 on average) were 25% off, and 100% had the right sign. So rev-vdW-DF2 missed our pass mark (0.2 eV and 25%, with differences under 50% off and 85% right in sign). Trends between faces are barely tested. No measured case had a halogen, a precursor or a large ligand, or was on Mo or a compound.", "That check is of clean faces. Among spectators only two values were checked, water's binding among O on Ru and CO's barrier to burning among O on Rh (with 0.44 of a layer, against the measured 0.5), and the mean absolute error was 0.18 eV (20% of the mean size) in rev-vdW-DF2, 0.33 (37%) in r²SCAN+rVV10, 0.18 (21%) in optB88-vdW and 0.27 (30%) in RPBE. These are too few for a pass.", "A lower arrangement may exist. A fragment that is no step's reactant has seldom had such a start.", "Of 161 random states and tops on covered faces, a search twice as long from another seed found one lower by over 0.1 eV for 29 (18%), by 1.12 eV at most, and only a higher one for 25. It found one for 1 of the 2 that had none.", "In 14 random cases with no spin in the narrower cells, VASP's r²SCAN+rVV10 gave the saddles' heights over their two ends within 0.008 eV of this program's on average (1.0% of their mean size), and 0.04 eV at worst."], "search": "The learned potential PET-MAD relaxed 128 starts, and then 64 changes to the lowest. Some were set aside, as it bonded to a spectator (7 starts); one of the slab's atoms left its site (6 starts); a spectator rose out of contact with the slab (6 starts). Another learned potential relaxed the lowest again. DFT relaxed 4 of the proposed structures.", "reaction": "CH3(g) → CH3*", "its_energy_eV": {"covered": {"r²SCAN+rVV10": -1.63, "optB88-vdW": -1.67, "RPBE": -0.84, "signs": "agree"}, "clean": {"rev-vdW-DF2": -1.84, "r²SCAN+rVV10": -1.68, "optB88-vdW": -1.8, "RPBE": -1.34}}, "rise_from_the_clean_face_eV": {"r²SCAN+rVV10": 0.05, "optB88-vdW": 0.13, "RPBE": 0.49, "signs": "agree"}, "in_rev-vdW-DF2": {"bonded": "C to 1 Ru", "bonded_on_the_clean_face": "C to 1 Ru", "bonds_to_the_slab_Å": {"C1–Ru(s)": [2.19]}, "own_bonds_Å": {"C1–H2": 1.09, "C1–H3": 1.09, "C1–H4": 1.09}, "bader_charge_e": -0.04, "bader_charges_e": {"C1": -0.23, "H2": 0.07, "H3": 0.06, "H4": 0.06}, "work_function_eV": {"the_layer_alone": 7.01, "with_it": 6.74}, "wavenumbers_cm-1": "193 274 299 400 691 756 1184 1359 1418 2999 3104 3115", "to_the_nearest_spectators_Å": ["H2–F(l) 2.19", "H3–F(l) 2.22", "H4–F(l) 2.26"], "structure_Å": "C1 0.00 0.00 0.79; H2 -0.34 -1.02 0.99; H3 1.06 0.13 1.02; H4 -0.60 0.68 1.39; Ru(s) 0.08 0.10 -1.39; F(l) -1.35 -2.94 0.74; F(l) 3.03 -0.53 0.23; F(l) -1.72 2.44 0.51"}, "doubts": ["Some of these results are doubtful; see the notes after them."], "notes_on_the_results": {"doubts": ["CH3*, with the layer, moves an atom of the slab by about 2.13 Å, so it doesn't simply lie on the face as that was cut.", "In rev-vdW-DF2 1 of 4 starts of CH3* didn't stay as they were. The lowest of those moved an atom of the surface by 2.4 Å, 0.05 eV below the given state, which may be short-lived."]}, "run_times": ["a search for a fragment's layers with the learned potential PET-MAD (84 atoms): 1,757 s on 16 vCPUs (AMD EPYC).", "anneals by molecular dynamics, and relaxations with a learned potential, and not DFT (76 atoms): 115 s on one shared H100.", "relaxations with a learned potential, and not DFT, 2 runs (76 to 80 atoms): 1 to 3 s each on one shared H100.", "rev-vdW-DF2 relaxation of a slab in our DFT code, 9 runs (76 to 80 atoms): 64 to 200 s each on 16 vCPUs (AMD EPYC, Intel Xeon).", "rev-vdW-DF2 single point on a slab in our DFT code, with a search for lower electronic states, 5 runs (76 to 80 atoms): 27 to 317 s each on 16 vCPUs (AMD EPYC, Intel Xeon).", "a search for a fragment's poses with the learned potential PET-MAD (68 atoms): 98 s on 16 vCPUs (AMD EPYC).", "a search for a fragment's poses among spectators with the learned potential PET-MAD (80 atoms): 790 s on 16 vCPUs (Intel Xeon).", "r²SCAN+rVV10 single point on a slab in our DFT code, with a search for lower electronic states, 3 runs (76 to 80 atoms): 96 to 143 s each on 16 vCPUs (AMD EPYC, Intel Xeon).", "optB88-vdW single point on a slab in our DFT code, with a search for lower electronic states, 3 runs (76 to 80 atoms): 39 to 87 s each on 16 vCPUs (AMD EPYC, Intel Xeon).", "RPBE single point on a slab in our DFT code, with a search for lower electronic states, 3 runs (76 to 80 atoms): 33 to 98 s each on 16 vCPUs (AMD EPYC, Intel Xeon).", "rev-vdW-DF2 force constants of an adsorbate by finite differences in our DFT code (80 atoms): 350 s on 16 vCPUs (Intel Xeon)."]}